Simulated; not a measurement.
{"material": "amorphous Ge₃₆Sb₃₁Te₃₃", "nominal_atomic_percent": {"Ge": 36.0, "Sb": 31.0, "Te": 33.0}, "how_its_cells_were_made": "A learned potential (a NEP) cooled 6 melts of about 100 atoms (starting temperature 1200 K) at 0.7 K/ps, under 0.3 GPa, and another, PET-MAD, annealed them. VASP, in r²SCAN+rVV10 without spin, then relaxed each glass's atoms and volume at 0 K. The melts were cooled under a load, which was chosen to bring six trial glasses near their measured densities. So fast a quench leaves more disorder than a real glass has, and the composition may really crystallise or unmix.", "cell": "Number 4 of 6. One cell's values scatter about the glass's.", "atoms_in_the_cell": {"Ge": 37, "Sb": 32, "Te": 34}, "structure": {"method": "A learned potential's quench, last relaxed in r²SCAN+rVV10 by our DFT code.", "cubic_cell_side_angstrom": 14.677, "positions_angstrom": {"Ge": [[12.75, 8.4, 7.3], [12.99, 11.9, 5.37], [9.19, 9.19, 0.25], [7.96, 10.42, 8.87], [2.48, 11.74, 5.29], [10.68, 7.64, 1.52], [6.34, 13.55, 6.13], [8.6, 5.4, 10.29], [2.26, 7.99, 3.73], [10.4, 1.71, 10.48], [4.73, 1.01, 3.18], [13.08, 5.82, 3.86], [0.34, 13.81, 10.67], [5.83, 13.45, 3.68], [10.17, 13.6, 8.27], [0.76, 6.43, 11.44], [1.5, 10.16, 12.09], [1.9, 3.81, 2.6], [12.94, 1.95, 3.62], [2.03, 5.57, 4.38], [4.1, 11.64, 3.37], [4.52, 11.84, 6.79], [13.53, 1.23, 13.31], [1.48, 9.43, 5.59], [8.07, 2.39, 7.72], [3.98, 11.47, 9.16], [11.18, 11.7, 7.16], [13.7, 9.55, 5.34], [14.51, 6.83, 7.83], [9.21, 5.97, 2.64], [5.47, 3.07, 4.63], [14.64, 5.49, 5.73], [9.63, 12.93, 4.01], [8.52, 0.08, 6.89], [1.97, 2.17, 6.16], [4.13, 12.82, 11.21], [2.3, 1.53, 3.69]], "Sb": [[1.61, 10.23, 9.39], [0.49, 13.51, 5.95], [4.9, 4.29, 13.53], [10.46, 12.83, 14.59], [9.87, 8.78, 4.9], [13.0, 8.35, 2.93], [10.21, 6.85, 12.16], [7.69, 4.22, 5.82], [2.79, 5.33, 0.57], [12.06, 10.17, 9.22], [4.73, 6.63, 11.67], [5.08, 1.61, 0.57], [8.98, 0.08, 12.9], [10.46, 7.03, 7.1], [4.85, 9.41, 0.25], [3.4, 11.86, 0.77], [2.28, 7.97, 7.76], [2.56, 2.65, 12.06], [4.69, 8.95, 3.2], [7.19, 4.85, 0.86], [9.7, 8.48, 9.48], [14.44, 12.29, 8.55], [0.32, 1.77, 10.22], [13.46, 12.27, 14.18], [5.61, 9.5, 9.85], [0.84, 8.09, 1.45], [6.38, 14.0, 14.02], [9.81, 2.48, 14.37], [6.0, 2.91, 9.32], [7.89, 13.24, 1.88], [1.86, 12.76, 12.67], [2.78, 8.1, 13.35]], "Te": [[2.35, 1.04, 14.43], [7.79, 10.42, 2.11], [14.08, 2.96, 6.23], [12.03, 12.34, 2.99], [8.7, 10.99, 6.27], [10.84, 4.61, 4.33], [7.73, 7.5, 13.47], [3.54, 4.41, 6.23], [13.65, 9.78, 12.81], [0.23, 0.11, 2.95], [5.13, 0.53, 11.35], [5.05, 1.07, 6.71], [9.89, 0.79, 4.8], [6.59, 5.6, 8.07], [13.53, 5.41, 9.77], [11.97, 3.1, 12.13], [0.88, 10.93, 1.76], [13.97, 4.02, 2.09], [7.59, 7.36, 4.23], [2.81, 5.37, 10.02], [7.55, 3.4, 11.73], [2.5, 1.08, 8.56], [11.88, 0.94, 0.89], [0.66, 4.46, 13.35], [7.92, 2.28, 2.01], [5.97, 11.23, 12.21], [11.85, 6.08, 14.49], [10.18, 3.78, 8.73], [9.91, 10.62, 12.91], [12.6, 13.7, 11.84], [5.15, 5.31, 2.77], [8.61, 12.69, 10.18], [12.13, 0.57, 8.63], [5.29, 9.36, 6.56]]}}, "density": {"method": "The volume that VASP's r²SCAN+rVV10 gave after the learned potential's quench.", "known_error": "It was about 4% under the measured density in 32 chalcogenide glasses and films.", "g_per_cm3": 5.74}, "thermal_conductivity": {"method": "Calculated by the harmonic theory of Allen and Feldman, in r²SCAN+rVV10 without spin, by our plane-wave PAW DFT code. That relaxed the cell's atoms again at its volume, to 0.003 eV/Å, and found its force constants by perturbation theory, at 300 eV and Γ. They were interpolated to 4×4×4 wavevectors. The long-ranged forces of the Born charges are left out in this cell, where the filled and empty levels at that k-point, which may be a defect's, lie within 0.5 eV, and the levels there are smeared by 0.05 eV. A mode's diffusivity sums its couplings to the others by the heat flux, and we gave that sum's delta function a Gaussian's standard deviation of 0.32 meV, which is four spacings of the lower half of the modes. The modes have Bose–Einstein statistics, and the structure is frozen at every temperature. Anharmonicity, the long free paths of sound waves, any electrons' heat and a film's interfaces are left out.", "known_error": "It usually reads low, and it failed its check on changes. For about 35 chalcogenide glasses and films at room temperature, it gave a median of about 0.75 of the measured value, and 0.6 to 1.15 for eight in ten. Most bulk selenides read about 0.7, as did Ge₂Sb₂Te₅, the best-measured film, while one laboratory's films and two Te-rich glasses mostly read high. It followed the changes among bulk Ge–Ga–Se glasses, but among like tellurides it did worse than assuming none. Other temperatures are unchecked, and many such glasses soften or crystallise below 600 K.", "at_300_k_w_per_m_k": 0.167, "along_x_y_and_z_at_300_k_w_per_m_k": [0.167, 0.155, 0.18], "by_temperature_w_per_m_k": {"100 K": 0.155, "150 K": 0.162, "200 K": 0.165, "250 K": 0.167, "300 K": 0.167, "400 K": 0.168, "500 K": 0.168, "600 K": 0.169}}, "run_times": ["r²SCAN+rVV10 relaxation, perturbation theory and Allen–Feldman sums in our DFT code (103 atoms): 3,390 s on 16 vCPUs (AMD EPYC)."]}